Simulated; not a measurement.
{"formula": "C10H8N4O2", "space_group": "P2_1/c", "property": "electric field gradients and quadrupole couplings", "method": {"name": "r²SCAN+rVV10", "program": "dft", "known_error": "In our tests on 74 crystals, 83 quadrupole couplings of various elements lay typically 10% from the measured ones, and within 25% four times in five, though small ones can be far off."}, "notes": ["The gradients are for atoms at rest. Vzz is the tensor's principal value of largest size. A coupling is the size of eQVzz/h, for the isotope's tabulated quadrupole moment Q (Stone, IAEA, INDC(NDS)-0833, 2021). A site's number counts its element's sites in the structure's order.", "Our tests had no ²H, and no ¹⁴N in a molecule. Where water or a CH₃, NH₃ or NH₄ group turns, a measured coupling is an average, and can be far smaller."], "caution": "Some of these results are doubtful; see the notes after them.", "structure": {"cell": {"a": 4.758, "b": 16.393, "c": 6.384, "beta": 107.5}, "sites": [["C", "4e", 0.0231, 0.0832, 0.4509], ["C", "4e", 0.1285, 0.5567, 0.889], ["C", "4e", 0.1463, 0.0275, 0.3455], ["C", "4e", 0.1756, 0.1963, 0.2812], ["C", "4e", 0.3817, 0.6019, 0.6569], ["H", "4e", 0.081, 0.1721, 0.1161], ["H", "4e", 0.1404, 0.2384, 0.783], ["H", "4e", 0.2568, 0.0462, 0.2272], ["H", "4e", 0.4095, 0.1813, 0.3415], ["O", "4e", 0.0248, 0.1628, 0.4262], ["N", "4e", 0.2391, 0.6158, 0.799], ["N", "4e", 0.486, 0.0993, 0.9704]], "relaxed_in": "r²SCAN+rVV10", "starting_structure": "a measured one from the Crystallography Open Database"}, "values": {"sites": {"C1": {"Vzz_1e21_V_per_m2": -3.43, "asymmetry": 0.41}, "C2": {"Vzz_1e21_V_per_m2": 3.32, "asymmetry": 0.5}, "C3": {"Vzz_1e21_V_per_m2": 1.17, "asymmetry": 0.85}, "C4": {"Vzz_1e21_V_per_m2": 5.48, "asymmetry": 0.12}, "C5": {"Vzz_1e21_V_per_m2": -2.76, "asymmetry": 0.1}, "H1": {"Vzz_1e21_V_per_m2": 2.75, "asymmetry": 0.1, "isotope": "2H", "quadrupole_coupling_size_MHz": 0.19, "highest_NQR_line_MHz": 0.148}, "H2": {"Vzz_1e21_V_per_m2": 2.75, "asymmetry": 0.11, "isotope": "2H", "quadrupole_coupling_size_MHz": 0.19, "highest_NQR_line_MHz": 0.148}, "H3": {"Vzz_1e21_V_per_m2": 2.66, "asymmetry": 0.11, "isotope": "2H", "quadrupole_coupling_size_MHz": 0.184, "highest_NQR_line_MHz": 0.143}, "H4": {"Vzz_1e21_V_per_m2": 2.68, "asymmetry": 0.1, "isotope": "2H", "quadrupole_coupling_size_MHz": 0.185, "highest_NQR_line_MHz": 0.144}, "O": {"Vzz_1e21_V_per_m2": 15.8, "asymmetry": 0.27, "isotope": "17O", "quadrupole_coupling_size_MHz": 9.78, "highest_NQR_line_MHz": 2.89}, "N1": {"Vzz_1e21_V_per_m2": -7.5, "asymmetry": 0.51, "Vzz_axis": "at 67° to its shortest bond (to C)", "isotope": "14N", "quadrupole_coupling_size_MHz": 3.71, "highest_NQR_line_MHz": 3.25}, "N2": {"Vzz_1e21_V_per_m2": -5.86, "asymmetry": 0.53, "Vzz_axis": "towards a neighbouring C", "isotope": "14N", "quadrupole_coupling_size_MHz": 2.9, "highest_NQR_line_MHz": 2.55}}}, "ground_state": {"method": "r²SCAN+rVV10", "program": "dft", "energy_above_hull_meV_per_atom": 374, "magnetic_order": "none"}, "notes_on_the_results": {"notes": ["By Löwdin's projections, N1's p orbital along the axis of Vzz holds 1.55 electrons, and the two across it 1.20 each on average; N2's p orbital along the axis of Vzz holds 1.47 electrons, and the two across it 1.16 each on average. These counts move charge from anions to cations, so they compare only between sites with like neighbours, and to about 0.03 electron. In our tests such counts followed large changes of a gradient, but not always those of about 10%.", "Where the asymmetry is near 1, Vzz's sign and axis say little.", "The remaining notes are on the crystal's structure and ground state.", "Its volume ends 6% smaller than in the measured structure from which it began. The calculation leaves out thermal and zero-point expansion.", "In our tests on crystals of molecules, so narrow a gap in r²SCAN+rVV10 was typically 25 to 40% narrower than HSE06's, which may itself be too narrow."]}, "run_times": {"this_property": ["r²SCAN+rVV10 single point with electric field gradients (48 atoms, 80 k-points): 44 s on 16 vCPUs (Intel Xeon).", "r²SCAN+rVV10 single point (48 atoms, 80 k-points): 42 s on 16 vCPUs (Intel Xeon).", "Together these used 23 vCPU-minutes."]}}